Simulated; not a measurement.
{"material": "amorphous Hf₀.₉Sc₀.₁O₁.₆₇N₀.₁₉ on GaN", "family": "amorphous insulators on GaN and silicon carbide", "design": {"channel": "GaN", "host": "Hf", "guest": "Sc", "share": 0.1, "nitrogen": 0.1}, "what": "one cell of amorphous Hf₀.₉Sc₀.₁O₁.₆₇N₀.₁₉", "formula": "Hf32Sc4N6O61", "method": "Quenched from the melt with the learned potential PET-MAD, which also gave the vibrations, and relaxed with its cell in r²SCAN (our DFT code). The gap with vibrations is from one snapshot, so its difference from the gap at rest is noisy. A gap is at Γ. It passes over one filled level for every 20 anions, and up to as many empty ones that are spread over fewer than ten atoms. The optical permittivity is from r²SCAN in VASP.", "check_against_measurements": {"summary": "Barriers for holes were compared with 18 photoemission values from three groups, mostly of simple oxides on GaN. A change of insulator within one group's values was 0.63 eV off, against 1.03 eV for predicting no change, but among the metal oxides alone it was hardly better than predicting no change. Barriers for electrons failed the same check (1.6 eV off, no better than no change), and oxynitrides, the interface's own dipole and the other properties are unchecked.", "properties": {"barrier for holes": {"bar": "missed, with an error in a change of 0.63 eV, where 0.5 was allowed and predicting no change gives 1.03", "least_change_taken_as_resolved": "0.65 eV"}}, "failed": {"barrier for electrons": "an error in a change of 1.63 eV, against a bar of 0.50 and 1.60 for predicting no change"}}, "known_limit": "Against 12 measured cases on GaN and SiC, ten of this method's conduction edges were within about 0.8 eV, as often high as low. MgO's was about 3 eV too low, and that of an oxide of Al and Ti 1.5 eV too high. So a change in the barrier for electrons between insulators was no better than predicting none.", "caveats": ["By our own rule, a cell is partly crystallised if its cations' strongest Bragg peak is over half a perfect crystal's. Glassy ones have 0.15 to 0.4 of it, and some lie between.", "The hybrid's gaps of these glasses can miss those of real films by about 2 eV either way. Silica's is 9.9 eV against a measured 8.9 (Afanas'ev and Stesmans, 2000), and MgO's barriers on GaN are 2.3 eV for holes and 0.1 for electrons, against a measured 1.2 and 2.8 (Supardan and colleagues, 2019)."], "quench_ps": 13.8, "partly_crystallised": false, "density_g_cm3": 8.739, "optical_permittivity_zz": 4.386, "gap_ev": {"r2scan": 4.088, "hse06": 5.013, "dielectric_dependent_pbe0": 5.576, "dielectric_dependent_pbe0_with_vibrations": 5.277}, "cations": {"Hf": {"anions_around": 6.375, "median_bond_angstrom": 2.125}, "Sc": {"anions_around": 5.75, "median_bond_angstrom": 2.101}}, "largest_force_left_ev_angstrom": 0.042, "structure_from_learned_potential": {"lattice_angstrom": [[10.975, 0.0, 0.0], [0.0, 10.975, 0.0], [0.0, 0.0, 10.975]], "sites_fractional": [["O", 0.8719, 0.2452, 0.2449], ["O", 0.8136, 0.7687, 0.8187], ["O", 0.3165, 0.1923, 0.8485], ["O", 0.571, 0.2121, 0.2181], ["Hf", 0.8679, 0.3234, 0.0654], ["Hf", 0.1875, 0.7552, 0.7957], ["N", 0.7614, 0.0673, 0.4579], ["Hf", 0.0807, 0.5019, 0.6298], ["O", 0.1829, 0.4529, 0.046], ["O", 0.038, 0.2449, 0.0706], ["Hf", 0.0365, 0.1511, 0.2356], ["O", 0.5909, 0.0037, 0.3355], ["Hf", 0.9381, 0.2539, 0.7228], ["O", 0.3109, 0.3613, 0.5817], ["O", 0.8355, 0.5401, 0.4076], ["Hf", 0.2031, 0.9524, 0.3702], ["Hf", 0.2617, 0.867, 0.0949], ["Hf", 0.541, 0.8743, 0.2079], ["O", 0.7089, 0.6665, 0.5588], ["Hf", 0.9046, 0.6958, 0.4905], ["O", 0.7952, 0.7766, 0.3448], ["Sc", 0.5686, 0.3767, 0.1214], ["Sc", 0.1859, 0.0496, 0.7865], ["Hf", 0.6874, 0.1869, 0.5809], ["O", 0.8419, 0.7457, 0.0904], ["O", 0.9322, 0.4986, 0.0129], ["O", 0.0737, 0.1935, 0.8302], ["O", 0.5883, 0.2536, 0.7422], ["N", 0.8443, 0.8653, 0.5787], ["N", 0.9088, 0.0055, 0.2556], ["Sc", 0.175, 0.2915, 0.9554], ["N", 0.2211, 0.6119, 0.6785], ["O", 0.4288, 0.4654, 0.2034], ["Hf", 0.6766, 0.8762, 0.4683], ["N", 0.0915, 0.0988, 0.416], ["O", 0.093, 0.7878, 0.1071], ["O", 0.0643, 0.3202, 0.5831], ["O", 0.5325, 0.5141, 0.985], ["O", 0.7174, 0.5538, 0.8066], ["O", 0.0649, 0.5817, 0.4672], ["Hf", 0.5764, 0.4279, 0.8301], ["Hf", 0.6934, 0.4657, 0.4983], ["Hf", 0.6443, 0.7136, 0.7259], ["Hf", 0.2039, 0.6815, 0.4039], ["O", 0.6229, 0.6979, 0.1723], ["O", 0.2059, 0.5724, 0.2469], ["O", 0.0641, 0.8961, 0.7913], ["Hf", 0.4715, 0.6256, 0.2874], ["O", 0.0568, 0.662, 0.8996], ["Hf", 0.6904, 0.1518, 0.8926], ["Hf", 0.4872, 0.1725, 0.3741], ["O", 0.2841, 0.7424, 0.9462], ["O", 0.3021, 0.9006, 0.7387], ["O", 0.987, 0.0718, 0.639], ["O", 0.6081, 0.2986, 0.4514], ["O", 0.7872, 0.1179, 0.7264], ["O", 0.5041, 0.1199, 0.5721], ["O", 0.5307, 0.7866, 0.3728], ["Hf", 0.9364, 0.9989, 0.4685], ["Hf", 0.0752, 0.6, 0.0865], ["O", 0.9453, 0.6248, 0.6621], ["O", 0.8105, 0.9919, 0.9071], ["O", 0.1617, 0.0067, 0.1966], ["Hf", 0.4034, 0.113, 0.002], ["O", 0.6839, 0.9519, 0.1271], ["O", 0.4121, 0.9867, 0.1394], ["O", 0.9624, 0.6246, 0.2304], ["O", 0.7559, 0.1742, 0.0643], ["Hf", 0.745, 0.1016, 0.2409], ["Sc", 0.4596, 0.6745, 0.9599], ["O", 0.3681, 0.5955, 0.448], ["O", 0.566, 0.4754, 0.6285], ["O", 0.359, 0.035, 0.4132], ["O", 0.562, 0.8673, 0.618], ["O", 0.5624, 0.2849, 0.9636], ["O", 0.3059, 0.2535, 0.0873], ["Hf", 0.7396, 0.8459, 0.9852], ["O", 0.2573, 0.0034, 0.9627], ["O", 0.5907, 0.7859, 0.9044], ["Hf", 0.8929, 0.9423, 0.7434], ["O", 0.2726, 0.8341, 0.5087], ["Hf", 0.261, 0.392, 0.2105], ["O", 0.9943, 0.4309, 0.7791], ["O", 0.2668, 0.8046, 0.2785], ["O", 0.4157, 0.7463, 0.1309], ["O", 0.2727, 0.1165, 0.6254], ["O", 0.5424, 0.0484, 0.9079], ["Hf", 0.9005, 0.5799, 0.8441], ["Hf", 0.955, 0.8267, 0.2261], ["Hf", 0.401, 0.2426, 0.6951], ["Hf", 0.39, 0.9499, 0.5884], ["O", 0.6164, 0.5334, 0.3421], ["Hf", 0.7724, 0.6024, 0.2337], ["O", 0.7401, 0.4416, 0.1427], ["O", 0.8002, 0.3351, 0.5977], ["O", 0.3424, 0.2776, 0.3542], ["O", 0.8226, 0.2989, 0.8792], ["O", 0.3995, 0.4116, 0.7841], ["Hf", 0.191, 0.2447, 0.4721], ["O", 0.476, 0.6442, 0.7609], ["Hf", 0.3851, 0.5324, 0.6324], ["N", 0.0399, 0.827, 0.4026], ["O", 0.1223, 0.3128, 0.3093]]}, "structure_after_r2scan": {"lattice_angstrom": [[11.041, 0.353, -0.117], [0.353, 10.715, 0.063], [-0.117, 0.063, 11.179]], "sites_fractional": [["O", 0.8665, 0.2463, 0.2391], ["O", 0.8238, 0.7657, 0.8107], ["O", 0.2787, 0.215, 0.8595], ["O", 0.5899, 0.2286, 0.244], ["Hf", 0.8528, 0.3273, 0.0625], ["Hf", 0.1955, 0.755, 0.7956], ["N", 0.7538, 0.0703, 0.4575], ["Hf", 0.1023, 0.4777, 0.6257], ["O", 0.164, 0.4665, 0.0678], ["O", 0.026, 0.2477, 0.0722], ["Hf", 0.0355, 0.1542, 0.2386], ["O", 0.5889, 0.9992, 0.3285], ["Hf", 0.9483, 0.2426, 0.6987], ["O", 0.2806, 0.378, 0.5927], ["O", 0.8338, 0.5321, 0.4104], ["Hf", 0.2149, 0.9495, 0.3687], ["Hf", 0.2693, 0.8589, 0.0992], ["Hf", 0.5551, 0.8687, 0.1977], ["O", 0.7126, 0.6782, 0.5497], ["Hf", 0.9113, 0.6859, 0.4885], ["O", 0.805, 0.7789, 0.3407], ["Sc", 0.565, 0.3727, 0.1203], ["Sc", 0.179, 0.0492, 0.7986], ["Hf", 0.6887, 0.1906, 0.587], ["O", 0.908, 0.7844, 0.0525], ["O", 0.9186, 0.4961, 0.9891], ["O", 0.0444, 0.1779, 0.8416], ["O", 0.5965, 0.2563, 0.7444], ["N", 0.8548, 0.8624, 0.5747], ["N", 0.9135, 0.0045, 0.2633], ["Sc", 0.1406, 0.3073, 0.9545], ["N", 0.2167, 0.6268, 0.6566], ["O", 0.4262, 0.4681, 0.1901], ["Hf", 0.6778, 0.8699, 0.4646], ["N", 0.0932, 0.0938, 0.4162], ["O", 0.1209, 0.764, 0.1372], ["O", 0.0627, 0.3013, 0.5708], ["O", 0.5447, 0.5009, 0.9733], ["O", 0.7257, 0.5621, 0.8026], ["O", 0.0716, 0.566, 0.4675], ["Hf", 0.6058, 0.4304, 0.8212], ["Hf", 0.6868, 0.4798, 0.4966], ["Hf", 0.6238, 0.7081, 0.7163], ["Hf", 0.207, 0.6805, 0.4441], ["O", 0.6743, 0.7207, 0.128], ["O", 0.2495, 0.5634, 0.3038], ["O", 0.0623, 0.8945, 0.7923], ["Hf", 0.4338, 0.6261, 0.2964], ["O", 0.0615, 0.6558, 0.8829], ["Hf", 0.6709, 0.1485, 0.8952], ["Hf", 0.4992, 0.1776, 0.3875], ["O", 0.2868, 0.7361, 0.9514], ["O", 0.3003, 0.8974, 0.7446], ["O", 0.9886, 0.0667, 0.6309], ["O", 0.5959, 0.3156, 0.473], ["O", 0.7977, 0.1263, 0.7317], ["O", 0.5062, 0.1255, 0.5777], ["O", 0.5525, 0.7723, 0.3524], ["Hf", 0.938, 0.9965, 0.4652], ["Hf", 0.045, 0.6142, 0.0623], ["O", 0.9458, 0.5977, 0.6482], ["O", 0.7681, 0.9823, 0.8883], ["O", 0.1646, 0.0004, 0.1972], ["Hf", 0.3833, 0.1225, 0.0008], ["O", 0.6856, 0.9591, 0.1139], ["O", 0.4173, 0.9831, 0.1274], ["O", 0.9418, 0.6169, 0.2136], ["O", 0.7578, 0.171, 0.0588], ["Hf", 0.7446, 0.1007, 0.2332], ["Sc", 0.4682, 0.6726, 0.9551], ["O", 0.3931, 0.6089, 0.475], ["O", 0.5793, 0.5153, 0.6413], ["O", 0.346, 0.0608, 0.4259], ["O", 0.5595, 0.8674, 0.6097], ["O", 0.5301, 0.2378, 0.9977], ["O", 0.2847, 0.2513, 0.0924], ["Hf", 0.7467, 0.8278, 0.9849], ["O", 0.2475, 0.9962, 0.965], ["O", 0.5963, 0.7789, 0.8902], ["Hf", 0.8873, 0.9373, 0.7415], ["O", 0.2787, 0.8475, 0.518], ["Hf", 0.2601, 0.3946, 0.2181], ["O", 0.0206, 0.4122, 0.7794], ["O", 0.3003, 0.7933, 0.2947], ["O", 0.4363, 0.7366, 0.1294], ["O", 0.276, 0.121, 0.643], ["O", 0.4867, 0.0824, 0.8414], ["Hf", 0.9061, 0.5802, 0.8209], ["Hf", 0.9629, 0.8232, 0.23], ["Hf", 0.4087, 0.2254, 0.7302], ["Hf", 0.3861, 0.959, 0.6024], ["O", 0.6077, 0.5365, 0.3362], ["Hf", 0.7616, 0.5959, 0.2447], ["O", 0.7336, 0.4456, 0.1443], ["O", 0.797, 0.3408, 0.6015], ["O", 0.3531, 0.2917, 0.3631], ["O", 0.7541, 0.3244, 0.8957], ["O", 0.4199, 0.4055, 0.7794], ["Hf", 0.2076, 0.2301, 0.4699], ["O", 0.4552, 0.6565, 0.7658], ["Hf", 0.3838, 0.5313, 0.6402], ["N", 0.0529, 0.8162, 0.4048], ["O", 0.1299, 0.3046, 0.3088]]}, "run_times": ["r²SCAN and HSE06 on the channel's crystal in our DFT code (4 atoms): 11 s on 16 vCPUs (Intel Xeon).", "melt, quench and vibrations of the glass with PET-MAD, 6 runs (103 atoms): 1,043 to 2,090 s each on 4 vCPUs (AMD EPYC, Intel Xeon).", "r²SCAN relaxation of the glass in our DFT code, 6 runs (103 atoms): 337 to 747 s each on 16 vCPUs (AMD EPYC, Intel Xeon).", "levels of the glass in our DFT code, once with HSE06 and twice with dielectric-dependent PBE0, 6 runs (103 atoms): 491 to 1,050 s each on 16 vCPUs (AMD EPYC, Intel Xeon).", "melt and quench of the insulator on the channel with PET-MAD, 10 runs (285 atoms): 901 to 3,392 s each on 16 vCPUs (AMD EPYC, Intel Xeon).", "r²SCAN relaxation of the stack in our DFT code, 10 runs (375 atoms): 395 to 2,029 s each on 16 vCPUs (AMD EPYC, Intel Xeon)."]}